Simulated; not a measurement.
{"formula": "Sr4IrO6", "space_group": "R-3c", "property": "electric field gradients and quadrupole couplings", "method": {"name": "r²SCAN", "program": "dft", "known_error": "These runs use the DFT code's usual PAW data, as the ground state did."}, "notes": ["The gradients are for atoms at rest. Vzz is the tensor's principal value of largest size. A coupling is the size of eQVzz/h, for the isotope's tabulated quadrupole moment Q (Stone, IAEA, INDC(NDS)-0833, 2021). A site's number counts its element's sites in the structure's order.", "Spin–orbit coupling is left out, which can move the gradients at and beside Ir. In our tests it moved some heavy elements' by next to nothing, and Bi's in Bi₂Se₃ by over half.", "The gradient at Ir depends on how its open d shell is filled, which spin–orbit coupling, left out here, can change. In our tests on four salts of Fe with nearly degenerate d orbitals, the splittings were mostly 1.6 to 3 times too large.", "The remaining notes are on the crystal's structure and ground state.", "The magnetic orders were compared without spin–orbit coupling, which is strong on Ir, and can change which is lowest.", "r²SCAN can choose the wrong magnetic order, or give one to a crystal that really has none."], "caution": "The crystal's structure or ground state is in some doubt; see the notes after the results.", "values": {"sites": {"Sr1": {"Vzz_1e21_V_per_m2": -17.5, "asymmetry": 0.05, "isotope": "87Sr", "quadrupole_coupling_size_MHz": 129, "highest_NQR_line_MHz": 21.5}, "Sr2": {"Vzz_1e21_V_per_m2": -7.61, "asymmetry": 0.12, "isotope": "87Sr", "quadrupole_coupling_size_MHz": 56.1, "highest_NQR_line_MHz": 9.34}, "Ir": {"Vzz_1e21_V_per_m2": -28.5, "asymmetry": 0.61, "Vzz_axis": "at 80° to its shortest bond (to O)", "isotope": "191Ir", "quadrupole_coupling_size_MHz": 563, "highest_NQR_line_MHz": 298}, "O": {"Vzz_1e21_V_per_m2": 9.74, "asymmetry": 0.14, "isotope": "17O", "quadrupole_coupling_size_MHz": 6.03, "highest_NQR_line_MHz": 1.8}}}, "structure": {"cell": {"a": 9.759, "c": 11.85}, "sites": [["Sr", "6a", 0, 0, 0.25], ["Sr", "18e", 0.3659, 0, 0.25], ["Ir", "6b", 0, 0, 0], ["O", "36f", 0.0269, 0.1846, 0.4008]], "relaxed_in": "r²SCAN", "starting_structure": "a measured one from the Crystallography Open Database"}, "ground_state": {"method": "r²SCAN", "program": "dft", "energy_above_hull_meV_per_atom": 0, "magnetic_order": "ferromagnetic", "kind_of_order_is_decided_in_this_method": false}, "notes_on_the_results": {"notes": ["By Löwdin's projections in the DFT code, Ir's d orbitals hold 7.07 electrons, and dxy + dx²−y² − (dxz + dyz)/2 − dz² is −0.48, with z along the axis of Vzz. These counts move charge from anions to cations, so they compare only between sites with like neighbours, and to about 0.03 electron. A positive imbalance makes Vzz more positive, but uneven p orbitals, which aren't counted, often outweigh it.", "The gradient at Ir is less sure than the known error says.", "The gradients are those of the magnetic state, whose order, uneven filling of the orbitals or slight distortion can give a site a gradient or an asymmetry that the structure's symmetry forbids. Where it makes a site's atoms differ, the largest is given. Vzz runs from +8.41 to +9.74 at O. An NQR line leaves out the hyperfine field of that order, which would split it.", "The remaining notes are on the crystal's structure and ground state.", "The magnetic order is undecided, since the lowest states are too close to rank with confidence.", "A distortion to a lower symmetry strains the crystal by up to 0.9% and shifts atoms by up to 0.04 Å, which is averaged out in the structure that is given.", "Without a U, the gap in r²SCAN of a compound with moments on an open d shell can be several times too narrow.", "We don't give the band gap with spin–orbit coupling, which is in doubt."]}, "run_times": {"this_property": ["r²SCAN single point with electric field gradients (22 atoms, 128 k-points, spin-polarised): 4.6 min on 4 vCPUs (Intel Xeon).", "r²SCAN single point (22 atoms, 128 k-points, spin-polarised): 49 s on 16 vCPUs (Intel Xeon).", "Together these used 31 vCPU-minutes."]}}